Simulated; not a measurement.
{"formula": "C8H8HoNO9", "space_group": "P-1", "property": "effective masses", "method": {"name": "r²SCAN+rVV10 without spin–orbit coupling or phonons, as the bare bands' conductivity masses, averaged over each edge's carriers at 300 K", "program": "Our DFT code and BoltzTraP2 26.3.1"}, "notes": ["A carrier's mass is the harmonic mean over directions.", "The distance to the next band is the least at one k-point, among the states within 0.1 eV of the edge.", "A density-of-states mass gives the effective density of states at 300 K, and can lie under the conductivity mass where a band isn't parabolic.", "Real 4f levels, which are left out, can lie within the gap, and then take the place of a band edge.", "Values are capped at 50 mₑ. A heavier mass is only rough, and the interpolation's noise can make it far too light.", "Coordinates of k are in the reciprocal axes of the conventional cell.", "The remaining notes are on the crystal's structure and ground state.", "Ho is calculated as trivalent, with its 4f electrons held in the core, so their moment and levels are left out. Its PAW file is pslibrary's, regenerated with an added f projector that was set by agreement with VASP.", "The gap in r²SCAN+rVV10 is usually too narrow, but the 4f levels that are left out, above all Pr's and Tb's, can really lie inside a wide gap, and make the real one narrower still."], "caution": "Some of these results are doubtful; see the notes after them.", "structure": {"cell": {"a": 7.67, "b": 7.867, "c": 9.34, "alpha": 110.76, "beta": 96.71, "gamma": 94.25}, "sites": [["N", "2i", 0.0023, 0.2005, 0.379], ["H", "2i", -0.0186, 0.635, 0.3903], ["H", "2i", 0.0156, 0.9671, 0.8512], ["H", "2i", 0.1169, 0.2766, 0.3728], ["H", "2i", 0.2842, 0.0474, 0.0998], ["H", "2i", 0.333, 0.948, 0.2159], ["H", "2i", 0.3367, 0.6727, 0.8779], ["H", "2i", 0.4162, 0.069, 0.5953], ["H", "2i", 0.4687, 0.7988, 0.8262], ["Ho", "2i", 0.3582, 0.5273, 0.1927], ["C", "2i", 0.0461, 0.5418, 0.9487], ["C", "2i", 0.057, 0.7503, 0.4846], ["C", "2i", 0.0755, 0.9394, 0.7476], ["C", "2i", 0.212, 0.8447, 0.4672], ["C", "2i", 0.2272, 0.0408, 0.7392], ["C", "2i", 0.2964, 0.992, 0.6012], ["C", "2i", 0.3074, 0.2033, 0.8794], ["C", "2i", 0.4216, 0.427, 0.4875], ["O", "2i", 0.0446, 0.4551, 0.1697], ["O", "2i", 0.2082, 0.5999, 0.9941], ["O", "2i", 0.2442, 0.2274, 1.003], ["O", "2i", 0.2714, 0.7984, 0.3354], ["O", "2i", 0.2993, 0.4081, 0.3768], ["O", "2i", 0.3804, 0.0048, 0.149], ["O", "2i", 0.4248, 0.341, 0.5754], ["O", "2i", 0.4203, 0.6723, 0.8058], ["O", "2i", 0.4278, 0.3148, 0.8704]], "relaxed_in": "r²SCAN+rVV10", "starting_structure": "a measured one from the Crystallography Open Database"}, "values": {"electron_mass_mₑ": 17, "electron_masses_by_direction_mₑ": {"at 11° from [011]": 8.7, "at 11° from a": 22, "at 14° from [01−1]": "over 50"}, "electron_density_of_states_mass_mₑ": 8.6, "effective_density_of_conduction_states_at_300_K_per_cm3": 6.4e+20, "conduction_bottom_at": "zone-boundary point k = (0.5, 0, −0.5)", "distance_to_the_next_conduction_band_eV": 0.09, "hole_mass_mₑ": 38, "hole_masses_by_direction_mₑ": {"at 14° from [1−10]": 19, "at 14° from [110]": 43, "at 7° from the normal to the ab plane": "over 50"}, "hole_density_of_states_mass_mₑ": 13, "effective_density_of_valence_states_at_300_K_per_cm3": 1.2e+21, "valence_top_at": "zone-boundary point k = (0, 0.5, 0)", "distance_to_the_next_valence_band_eV": 0.11}, "ground_state": {"method": "r²SCAN+rVV10", "program": "our DFT code", "energy_above_hull_meV_per_atom": 131, "magnetic_order_without_4f_moments": "none"}, "notes_on_the_results": {"notes": ["Electrons, whose edge lies at the zone-boundary point k = (0.5, 0, −0.5): 8.67 mₑ at 11° from [011], 21.8 at 11° from a and 55 at 14° from [01−1], with a harmonic mean of 16.7. Their density-of-states mass, with all bands and valleys, is 8.63 mₑ. At the edge's own wavevector, the next band lies 0.26 eV higher. Among the states within 0.1 eV of the edge, that vertical distance falls to about 0.09 eV.", "Holes, whose edge lies at the zone-boundary point k = (0, 0.5, 0): 19.3 mₑ at 14° from [1−10], 43.3 at 14° from [110] and 270 at 7° from the normal to the ab plane, with a harmonic mean of 38.2. Their density-of-states mass, with all bands and valleys, is 13.3 mₑ. At the edge's own wavevector, the next band lies 0.26 eV lower. Among the states within 0.1 eV of the edge, that vertical distance falls to about 0.11 eV."], "on_the_method": {"known_error": "We have no test on bands as narrow as its electrons' and holes', whose masses depend strongly on the functional, and whose real carriers often hop as small polarons."}}, "run_times": {"this_property": ["Our DFT code, r²SCAN+rVV10 single point with band energies, 4 runs (54 atoms, 18 k-points): from 19 s (bands at 61 k-points) to 57 s (bands at 320 k-points) on 16 vCPUs (AMD EPYC), summing to 2.5 min.", "BoltzTraP2, band interpolation and Boltzmann transport (54 atoms, 5 bands, 194 irreducible k-points): 4 s on 4 vCPUs (AMD EPYC).", "Together these used 41 vCPU-minutes."]}}